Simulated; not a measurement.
{"formula": "Y3Pd4Al2", "space_group": "C2/m", "property": "plasma frequency and Fermi velocity", "method": {"name": "r²SCAN", "program": "The DFT code and BoltzTraP2 26.3.1", "known_error": "In our tests on 28 metals, its plasma frequencies missed the measured ones by 13% in the median and were mostly too high, most of all in the magnets Fe and FeSn, at 1.7 and 2.6 times the measured."}, "notes": ["BoltzTraP2 interpolated the bands from 2393 irreducible k-points. The sums over the Fermi surface are at 300 K, without spin–orbit coupling. The plasma frequency is Drude's, unscreened. All electrons are taken to have one mean free path λ, which isn't calculated. Correlations that make electrons heavier are left out."], "values": {"plasma_frequency_eV": 3.87, "rms_fermi_velocity_1e5_m_per_s": 4.71, "resistivity_times_mean_free_path_1e-16_ohm_m2": 16.5, "lowest_plasma_frequency_eV": 2.76, "highest_plasma_frequency_eV": 4.93, "resistivity_times_mean_free_path_along_best_axis_1e-16_ohm_m2": 11.3, "resistivity_times_mean_free_path_along_worst_axis_1e-16_ohm_m2": 29.0}, "structure": {"cell": {"a": 9.948, "b": 4.254, "c": 8.708, "beta": 96.38}, "sites": [["Y", "2a", 0, 0, 0], ["Y", "4i", 0.3755, 0, 0.6148], ["Pd", "4i", 0.0874, 0, 0.6361], ["Pd", "4i", 0.2826, 0, 0.9086], ["Al", "4i", 0.3236, 0, 0.2091]], "relaxed_in": "r²SCAN", "starting_structure": "a calculated one from the Alexandria database"}, "ground_state": {"method": "r²SCAN", "program": "dft", "energy_above_hull_meV_per_atom": 42, "magnetic_order": "none"}, "notes_on_the_results": {"notes": ["The plasma frequency is 4.93 eV along b, 3.61 along c and 2.76 normal to the bc plane, with a root mean square of 3.87. On their own k-mesh, these sums have 0.53 states per eV and atom at the Fermi level.", "The resistivity times λ is 11.3 × 10⁻¹⁶ Ω m² along b, 17.0 along c and 29.0 normal to the bc plane, with a harmonic mean of 16.5."]}, "run_times": {"this_property": ["r²SCAN single point with band energies, 8 runs (9 atoms, 288 k-points): from 12 s (bands at 124 k-points) to 27 s (bands at 1,197 k-points) on 16 vCPUs (AMD EPYC), summing to 2.6 min.", "BoltzTraP2, band interpolation and Boltzmann transport, 4 runs (9 atoms, 7 bands): from 3 s (124 irreducible k-points) to 21 s (2,393 irreducible k-points) on 4 vCPUs (AMD EPYC), summing to 33 s.", "Together these used 44 vCPU-minutes."]}}